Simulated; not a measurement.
{"formula": "YZnGa", "space_group": "P6_3/mmc", "property": "optical response and colour of a metal", "method": {"name": "r²SCAN", "program": "dft", "known_error": "In our tests on 21 metals, its reflectance near 633 nm missed the measured one by 4 percentage points in the median, but by 19 to 28 in copper, TiN and AuAl₂, and in an earlier test by 38 in VN."}, "notes": ["The spectrum is that of independent particles, without local fields or spin–orbit coupling. The free electrons' damping isn't calculated, but taken as 0.1 eV. The transitions between bands are smeared by 0.1 eV, and their lifetimes, which would smooth peaks and dips, are left out.", "A reflectance is a flat surface's at normal incidence, and the colour is that of its mirror reflection in daylight. They and ε are means over polarisations. The film is free-standing and has that mean ε, and the sunlight is AM1.5G. The sphere is far smaller than the wavelength, and a value for a range is a mean over photon energy. The dip is the lowest clear local minimum from 390 to 750 nm, and its place is only rough.", "The lowest plasmon is taken as the first energy at which ε₁ rises through zero with an ε₂ under 2, or under 5 if that zero is sharp. The strongest peak of energy loss can lie far higher. Over 8 eV ε₁ often grazes zero, so the plasmon can be many eV wide, and another zero could have counted. Its energy hasn't been tested against measurement.", "The remaining notes are on the crystal's structure and ground state.", "A real form can lie above another if it is made at high pressure or temperature. DFT can also misrank two forms, as r²SCAN puts rutile above anatase, and hcp Co above bcc."], "caution": "The crystal's structure or ground state is in some doubt; see the notes after the results.", "values": {"unscreened_plasma_energy_of_free_electrons_eV": 3.89, "least_unscreened_plasma_energy_over_polarisations_eV": 2.79, "polarisation_of_plasmon_and_onset": "across c", "lowest_plasmon_eV": 13.78, "interband_onset_eV": null, "reflectance_percent": {"450 nm": 39, "550 nm": 43, "633 nm": 55, "650 nm": 57}, "permittivity_at_633_nm": {"ε1": -4.8, "ε2": 12}, "dip_in_reflectance": {"wavelength_nm": 440, "reflectance_percent": 38}, "interband_ε2": {"0.5 eV": 130, "0.75 eV": 33, "1 eV": 18, "1.25 eV": 21, "1.5 eV": 24, "2 eV": 12, "3 eV": 11, "5 eV": 10}, "plasmonic_quality_−ε1/ε2_at_633_nm": 0.39, "colour_CIELAB": {"L*": 73, "a*": 8, "b*": 8, "C*": 11}, "sunlight_absorbed_by_an_opaque_piece_percent": 44, "daylight_through_a_10_nm_film_percent": 40, "width_of_hyperbolic_range_eV": 0.06, "absorption_of_a_small_sphere_in_water_um2_per_um3": {"400 to 700 nm": 20, "700 to 1350 nm": 6.1}, "mean_interband_ε2_from_800_to_2500_nm": 35}, "structure": {"cell": {"a": 4.344, "c": 7.376}, "sites": [["Y", "2a", 0, 0, 0], ["Zn", "2c", "1/3", "2/3", 0.25], ["Ga", "2d", "1/3", "2/3", 0.75]], "relaxed_in": "r²SCAN", "starting_structure": "a calculated one from the Open Quantum Materials Database"}, "ground_state": {"method": "r²SCAN", "program": "dft", "energy_above_hull_meV_per_atom": 24, "magnetic_order": "none"}, "notes_on_the_results": {"notes": ["The free electrons' plasma energy is 3.89 eV (4.3 across c and 2.8 along c). The plasmon is given for light polarised across c, where the crystal conducts best. That polarisation's ε₁ first rises through zero at 1.02 eV, but with an ε₂ of 15 that is too damped to count as a plasmon. The lowest zero that is sharp, or has little loss, is the plasmon at 13.78 eV.", "Up to 8 eV, the mean ε₂ of the transitions between bands has local peaks of 134 at 0.5 eV, 24 at 1.4 eV and 15 at 4.2 eV. For light polarised across c, the ε₂ of the transitions between bands is already over 1 at 0.3 eV, the lowest energy that is looked at, so no onset is given. A clear window, in which it stays under 1 just above the plasmon, is looked for only where the plasmon lies under 5 eV.", "The absorption of a small sphere of it in water has no strong, clear peak between 0.5 and 5 eV, but rises to 55 μm² per μm³ by 5 eV. The sphere's plasmon needs ε₁ near −3.5 and a small ε₂.", "From 0.3 eV, the lowest energy that is looked at, to 0.36 eV the crystal is hyperbolic: ε₁ is negative for one polarisation and positive for another, and in both larger in size than ε₂. The loss matters least at 0.30 eV, where ε is −144 + 121i across c and 133 + 83i along c. Its upper end is set by the negative ε₁, and just beyond it ε is −93 + 94i across c.", "The remaining notes are on the crystal's structure and ground state.", "The crystal's relaxation began in space group Pnma with 12 atoms in the primitive cell, and ended within 0.03 Å of the higher symmetry of space group P6_3/mmc.", "The crystal lies 24 meV per atom above another structure of this formula, one built by analogy with a form of ErZnGa, in space group P6_3mc."]}, "run_times": {"this_property": ["r²SCAN single point with independent-particle optics (6 atoms, 600 k-points, 84 bands, k·p interpolation between the k-points): 44 s on 4 vCPUs (Intel Xeon)."]}}